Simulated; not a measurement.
{"material": "amorphous SiO₂/largely crystalline HfO₂ with an oxide layer of 75% Y and 25% Nb", "family": "dipole layers between amorphous silica and largely crystalline hafnia", "design": {"dopant": "Nb", "codopant": "Y", "share": 75}, "added_cations_1e14_per_cm2": {"Nb": 1.81, "Y": 5.44}, "method": "Learned potentials made this structure. NEP89 quenched the two films, and PET-MAD relaxed them, and then, with every mass set to 25 u, melted the middle of the stack at 5000 K, held it at 3200 K for 4.5 ps, cooled it to 1400 K in 9 ps and then to 100 K, and relaxed it. r²SCAN at 500 eV (PAW, Γ point, dipole correction) then relaxed it for up to 12 steps, towards 0.12 eV/Å. Atoms tagged 0 stayed where the potentials put them, and those tagged 2 moved as one body. The undoped stacks' and crystalline oxides' values were calculated beforehand in the DFT code, with the same PAW files. A threshold shift is the vacuum step of a blank, which is the same stack with a layer of HfO₂, less this stack's.", "check_against_measurements": "This method missed its check: for six elements, differences between mean shifts were 0.32 V off, where 0.25 was allowed and predicting no change gives 0.44. That supports a large change's direction, and not its size. The other quantities are unchecked. No measured shift was compared for Nb. Measured with Y alone, in other stacks: −0.14 V for 0.1 nm of its oxide, and −0.22 V for 0.7 nm (Zheng et al., IEEE Transactions on Electron Devices, 2022).", "limits": "There is no silicon channel, gate metal or fixed charge, and the layer was put at the interface by hand. The potentials have no explicit long-range electrostatics. PET-MAD's energies favour large dipoles more than r²SCAN's do, so it probably exaggerates differences between layers. The slab's free faces can set its gap. The melt's height is fixed by an assumed volume for each oxide, which the added thickness mostly repeats.", "note": "This is one small glass. Its step scatters from glass to glass by 0.6 to 1.2 V, depending on the layer, so only the mean of many is a prediction. A state's shares are as the DFT code divides it among the atoms, and another division would give other shares.", "zero_of_the_shifts": "The blank only adds HfO₂ to HfO₂, which should shift nothing, yet its vacuum step lies 0.26 ± 0.05 V from that of the stack with no layer, for an unknown cause. So the zero of these shifts is unsure by about that much, and those from the blank were mostly more negative than the measured ones.", "threshold_shift_of_all_cells_V": {"mean": -0.374, "standard_error": 0.071, "cells": 128, "mean_from_the_stack_with_no_layer": -0.109}, "r2SCAN": {"vacuum_step_hafnia_less_silica_eV": -0.958, "slab_gap_eV": 4.103, "highest_filled_state_shares": {"Si": 0.0, "O": 0.96, "Hf": 0.04, "Y": 0.01, "Nb": 0.0}, "lowest_empty_state_shares": {"Si": 0.01, "O": 0.32, "Hf": 0.03, "Y": 0.03, "Nb": 0.61}, "threshold_shift_V": -0.643, "largest_force_left_eV_per_angstrom": 0.048, "dopants": {"Nb": {"effective_coordination_number": 4.55, "oxygen_bond_angstrom": 1.927, "share_of_its_oxygens_on_Si": 0.36, "share_of_its_oxygens_on_Hf": 0.36}, "Y": {"effective_coordination_number": 5.16, "oxygen_bond_angstrom": 2.258, "share_of_its_oxygens_on_Si": 0.24, "share_of_its_oxygens_on_Hf": 0.6}}, "Si_O_Si_bridges": 42, "oxygens_on_one_Si": 11, "O_O_bonds": 0}, "structure_from_the_learned_potentials": {"cell_angstrom": [10.5, 10.5, 29.0], "elements": "Si Si Si Si O Si O O O O O O O O Si O Si O O O O Si Si O Si O Si Si O Si O Si O O Si O O Si Si O Si O O O Si O Si O O O O O O O O Si O O O Si O O O O O O Si O O O Si O O O O Hf Hf Hf O O Hf O Hf O Hf O O Hf O O Hf Hf O O Hf Hf O O Hf Hf O O O O Hf O O Hf O Hf O O Hf O O O O O O O Hf O O O O Hf Hf O O O O O Hf Hf O O O O O O O O Hf Hf Y Y Nb O O O O Nb O O O O Y Y Y Y O O O O O O", "tags": "1011010101001010100110011001000000101001000111001101111100101101010111101222222221111221111221211111112211122121212122121112112122111222121222221111111111111111111111", "positions_angstrom": [[5.415, 10.344, 11.689], [0.029, 0.477, 6.066], [3.806, 1.461, 13.552], [1.774, 0.484, 9.643], [0.359, 4.674, 5.427], [1.245, 2.297, 12.195], [9.82, 3.483, 7.449], [10.303, 2.538, 12.883], [0.684, 6.24, 7.637], [5.311, 10.26, 10.06], [0.181, 1.954, 5.415], [3.672, 9.9, 7.718], [10.329, 7.23, 10.071], [10.15, 7.222, 5.438], [6.868, 2.101, 9.073], [7.643, 7.976, 5.516], [10.406, 5.992, 9.027], [6.54, 6.491, 7.314], [8.519, 3.264, 5.146], [6.776, 0.994, 8.044], [9.844, 10.32, 15.255], [5.299, 6.483, 8.326], [2.772, 0.63, 7.117], [4.165, 2.93, 14.178], [8.463, 9.788, 11.462], [7.267, 3.893, 7.368], [9.726, 9.904, 8.587], [3.678, 3.699, 15.544], [4.418, 3.445, 7.817], [9.18, 8.419, 5.942], [9.658, 9.838, 5.267], [4.358, 3.107, 6.247], [4.987, 6.878, 5.235], [2.139, 1.494, 8.345], [2.082, 4.812, 10.786], [1.559, 10.446, 6.274], [9.645, 2.88, 15.214], [0.732, 6.16, 6.006], [6.57, 6.749, 5.726], [4.912, 7.935, 9.062], [3.713, 6.039, 5.898], [9.44, 8.628, 7.561], [3.912, 6.239, 7.502], [5.668, 2.746, 9.934], [4.262, 9.428, 9.165], [4.206, 5.213, 15.643], [8.556, 4.02, 8.323], [9.779, 0.637, 7.511], [7.007, 10.338, 11.883], [9.709, 5.744, 12.238], [2.232, 6.563, 5.505], [1.28, 1.47, 10.802], [5.46, 5.313, 9.418], [8.562, 8.182, 11.774], [8.191, 2.965, 9.508], [9.914, 7.235, 11.663], [7.074, 5.351, 5.075], [8.817, 5.601, 8.646], [3.279, 3.947, 10.101], [9.993, 3.36, 5.838], [0.777, 4.835, 9.791], [2.914, 9.825, 10.153], [3.708, 4.437, 5.55], [0.692, 9.871, 9.238], [3.584, 1.677, 6.158], [1.707, 3.851, 12.067], [7.146, 3.866, 5.744], [2.573, 6.251, 11.242], [4.715, 1.222, 12.225], [8.725, 10.037, 9.859], [4.669, 3.883, 9.337], [5.812, 2.971, 5.513], [2.585, 0.248, 18.151], [0.724, 6.64, 23.872], [7.728, 6.64, 23.865], [4.227, 0.021, 22.394], [5.976, 2.686, 23.495], [7.727, 0.023, 22.396], [5.976, 4.156, 22.102], [9.479, 6.685, 21.909], [9.476, 2.685, 23.501], [6.821, 8.283, 18.884], [4.487, 4.247, 18.371], [4.14, 0.333, 20.25], [3.945, 9.266, 18.407], [5.978, 6.684, 21.909], [9.477, 4.157, 22.111], [10.05, 4.604, 13.905], [5.823, 5.734, 18.018], [4.228, 5.349, 20.186], [7.576, 9.401, 17.425], [7.727, 5.271, 22.392], [7.723, 3.833, 23.922], [0.751, 5.53, 20.235], [0.727, 5.273, 22.397], [8.642, 2.877, 17.013], [0.736, 0.158, 20.256], [9.349, 9.889, 18.363], [1.253, 3.469, 17.702], [2.29, 1.365, 19.84], [7.511, 1.396, 14.255], [2.823, 3.008, 18.886], [2.473, 1.437, 21.912], [2.476, 9.409, 22.111], [9.536, 1.102, 19.596], [4.294, 7.83, 19.777], [2.562, 5.395, 18.005], [0.725, 0.023, 22.398], [5.978, 1.434, 21.912], [6.097, 6.717, 19.751], [2.473, 6.688, 21.914], [0.172, 1.724, 17.644], [4.227, 5.272, 22.393], [7.031, 3.676, 16.33], [4.228, 6.638, 23.867], [7.786, 5.43, 20.237], [9.476, 9.408, 22.106], [4.227, 3.831, 23.92], [5.589, 0.077, 18.066], [5.977, 9.406, 22.105], [5.975, 1.162, 19.748], [7.729, 0.361, 20.273], [8.453, 2.805, 19.147], [0.726, 1.391, 23.872], [2.086, 8.157, 18.548], [9.546, 4.425, 19.804], [2.476, 2.685, 23.498], [5.636, 2.974, 19.284], [7.725, 9.082, 23.922], [0.723, 9.083, 23.923], [8.6, 5.598, 14.742], [4.424, 2.89, 16.755], [2.495, 6.589, 19.7], [2.475, 7.936, 23.499], [4.227, 9.08, 23.921], [0.727, 3.834, 23.925], [7.801, 1.086, 17.11], [7.727, 1.391, 23.871], [3.133, 7.948, 14.248], [4.226, 1.389, 23.867], [2.477, 4.158, 22.109], [9.476, 1.436, 21.915], [5.977, 7.934, 23.495], [9.476, 7.935, 23.495], [0.7, 9.867, 17.294], [6.757, 5.901, 15.915], [9.274, 1.159, 14.115], [6.312, 9.709, 15.691], [5.884, 7.329, 14.474], [0.774, 8.113, 16.134], [4.703, 9.144, 12.527], [4.878, 8.782, 14.748], [9.985, 4.476, 17.804], [0.473, 8.03, 12.61], [2.083, 3.563, 15.875], [2.222, 1.438, 13.177], [5.947, 1.43, 15.94], [2.616, 8.12, 12.191], [9.737, 7.672, 14.83], [2.438, 6.744, 16.01], [0.443, 2.797, 19.914], [4.2, 0.391, 14.689], [8.13, 7.8, 16.379], [4.118, 8.401, 16.59], [9.446, 0.105, 12.453], [0.788, 5.833, 14.704]]}, "structure_after_r2SCAN": {"cell_angstrom": [10.5, 10.5, 29.0], "elements": "Si Si Si Si O Si O O O O O O O O Si O Si O O O O Si Si O Si O Si Si O Si O Si O O Si O O Si Si O Si O O O Si O Si O O O O O O O O Si O O O Si O O O O O O Si O O O Si O O O O Hf Hf Hf O O Hf O Hf O Hf O O Hf O O Hf Hf O O Hf Hf O O Hf Hf O O O O Hf O O Hf O Hf O O Hf O O O O O O O Hf O O O O Hf Hf O O O O O Hf Hf O O O O O O O O Hf Hf Y Y Nb O O O O Nb O O O O Y Y Y Y O O O O O O", "tags": "1011010101001010100110011001000000101001000111001101111100101101010111101222222221111221111221211111112211122121212122121112112122111222121222221111111111111111111111", "positions_angstrom": [[5.439, 10.382, 11.601], [0.029, 0.477, 6.066], [3.846, 1.512, 13.442], [1.782, 0.49, 9.64], [0.359, 4.674, 5.427], [1.277, 2.338, 12.157], [9.82, 3.483, 7.449], [10.316, 2.574, 12.788], [0.684, 6.24, 7.637], [5.346, 10.275, 9.977], [0.181, 1.954, 5.415], [3.672, 9.9, 7.718], [10.326, 7.274, 10.016], [10.15, 7.222, 5.438], [6.88, 2.109, 9.045], [7.643, 7.976, 5.516], [10.404, 5.998, 9.023], [6.54, 6.491, 7.314], [8.519, 3.264, 5.146], [6.81, 1.016, 8.0], [9.835, 10.36, 15.166], [5.299, 6.483, 8.326], [2.772, 0.63, 7.117], [4.218, 2.999, 13.996], [8.474, 9.815, 11.435], [7.267, 3.893, 7.368], [9.726, 9.904, 8.587], [3.732, 3.779, 15.355], [4.418, 3.445, 7.817], [9.18, 8.419, 5.942], [9.658, 9.838, 5.267], [4.358, 3.107, 6.247], [4.987, 6.878, 5.235], [2.139, 1.494, 8.345], [2.098, 4.834, 10.753], [1.559, 10.446, 6.274], [9.714, 2.92, 15.115], [0.732, 6.16, 6.006], [6.57, 6.749, 5.726], [4.905, 7.929, 9.06], [3.713, 6.039, 5.898], [9.44, 8.628, 7.561], [3.912, 6.239, 7.502], [5.676, 2.739, 9.912], [4.268, 9.424, 9.149], [4.253, 5.294, 15.431], [8.556, 4.02, 8.323], [9.779, 0.637, 7.511], [7.024, 10.396, 11.83], [9.751, 5.776, 12.154], [2.232, 6.563, 5.505], [1.307, 1.503, 10.776], [5.466, 5.31, 9.412], [8.575, 8.212, 11.762], [8.197, 2.968, 9.506], [9.932, 7.276, 11.611], [7.074, 5.351, 5.075], [8.817, 5.601, 8.646], [3.279, 3.943, 10.078], [9.993, 3.36, 5.838], [0.77, 4.845, 9.79], [2.933, 9.838, 10.141], [3.708, 4.437, 5.55], [0.688, 9.885, 9.251], [3.584, 1.677, 6.158], [1.741, 3.896, 12.057], [7.146, 3.866, 5.744], [2.594, 6.281, 11.164], [4.694, 1.25, 12.082], [8.704, 10.033, 9.828], [4.676, 3.881, 9.333], [5.812, 2.971, 5.513], [2.686, 0.306, 17.981], [0.824, 6.694, 23.692], [7.827, 6.693, 23.684], [4.327, 0.075, 22.214], [6.076, 2.739, 23.314], [7.826, 0.077, 22.216], [6.076, 4.21, 21.922], [9.578, 6.738, 21.729], [9.575, 2.739, 23.321], [6.948, 8.328, 18.754], [4.57, 4.29, 18.21], [4.235, 0.373, 20.075], [4.035, 9.314, 18.258], [6.077, 6.737, 21.729], [9.577, 4.21, 21.93], [10.127, 4.65, 13.826], [5.893, 5.788, 17.841], [4.317, 5.382, 20.013], [7.661, 9.461, 17.286], [7.827, 5.324, 22.211], [7.822, 3.887, 23.742], [0.857, 5.584, 20.057], [0.827, 5.326, 22.217], [8.694, 2.968, 16.9], [0.833, 0.22, 20.073], [9.434, 9.94, 18.2], [1.325, 3.53, 17.534], [2.389, 1.422, 19.662], [7.542, 1.479, 14.12], [2.904, 3.057, 18.693], [2.573, 1.49, 21.732], [2.575, 9.463, 21.93], [9.629, 1.162, 19.423], [4.394, 7.866, 19.602], [2.656, 5.445, 17.835], [0.824, 0.077, 22.217], [6.078, 1.487, 21.731], [6.201, 6.761, 19.574], [2.572, 6.741, 21.733], [0.242, 1.783, 17.498], [4.326, 5.325, 22.213], [7.082, 3.726, 16.18], [4.328, 6.692, 23.687], [7.876, 5.49, 20.061], [9.575, 9.461, 21.925], [4.327, 3.884, 23.74], [5.692, 0.094, 17.907], [6.077, 9.459, 21.925], [6.074, 1.2, 19.581], [7.828, 0.41, 20.095], [8.546, 2.878, 19.023], [0.826, 1.444, 23.692], [2.186, 8.2, 18.378], [9.645, 4.504, 19.647], [2.576, 2.739, 23.317], [5.719, 2.999, 19.09], [7.825, 9.135, 23.742], [0.823, 9.137, 23.742], [8.68, 5.644, 14.648], [4.483, 2.978, 16.565], [2.593, 6.635, 19.53], [2.575, 7.989, 23.318], [4.327, 9.134, 23.741], [0.826, 3.887, 23.744], [7.869, 1.171, 16.999], [7.826, 1.444, 23.691], [3.198, 8.033, 14.161], [4.325, 1.442, 23.686], [2.576, 4.211, 21.928], [9.576, 1.49, 21.735], [6.076, 7.987, 23.314], [9.575, 7.988, 23.315], [0.788, 9.937, 17.152], [6.807, 5.961, 15.749], [9.299, 1.212, 14.028], [6.408, 9.78, 15.528], [5.97, 7.395, 14.3], [0.854, 8.195, 15.99], [4.753, 9.175, 12.434], [4.976, 8.843, 14.619], [10.06, 4.544, 17.643], [0.505, 8.07, 12.536], [2.14, 3.605, 15.694], [2.242, 1.478, 13.147], [6.022, 1.506, 15.821], [2.652, 8.142, 12.13], [9.795, 7.724, 14.732], [2.508, 6.822, 15.901], [0.55, 2.866, 19.738], [4.289, 0.452, 14.565], [8.171, 7.843, 16.245], [4.255, 8.43, 16.462], [9.483, 0.145, 12.375], [0.862, 5.891, 14.596]]}, "run_times": ["melt and quench of 2 cells with the learned potential PET-MAD, 64 runs (166 atoms): 2,129 to 5,341 s each on 4 vCPUs (AMD EPYC, Intel Xeon).", "r²SCAN relaxation, 128 runs (166 atoms): 112 to 781 s each on 16 vCPUs (AMD EPYC, Intel Xeon).", "HSE06 single point, 4 runs (166 atoms): 390 to 720 s each on 16 vCPUs (AMD EPYC, Intel Xeon)."]}